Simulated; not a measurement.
{"film": "amorphous Sn–Zn oxide (Sn:Zn = 1:1)", "defect": "one added H", "series": "Added H atoms in amorphous Sn–Zn oxide (Sn:Zn = 1:1), from site to site", "method": "Plane-wave PAW DFT in our DFT code, at the one k-point (¼, ¼, ¼) and at the film's own fixed lattice. r²SCAN found the structures, with the middle of a smooth cutoff at 330 eV in the searches and then at 540 eV. HSE06, DD-PBE0 and HISS are single points at those structures, at 510 eV. DD-PBE0 has 1/ε∞ = 0.263 of exact exchange, by the film's calculated ε∞, and HISS is a double range-separated hybrid. An even number of electrons was relaxed without spin, and then tested for a lower magnetic state in r²SCAN, but in the hybrids only at saddles with a narrow gap. \"HSE06, relaxed\" is no single point, but has each structure converged again in HSE06. At each charge DFT relaxed starting structures about the site, and for a full shell that stayed there a learned potential proposed more. The lowest form at the site was taken, which needn't be the lowest in the cell. Where hops were searched, it then settled, step by step, into any lower minimum that it reaches with its electrons kept, either over less than 0.2 eV or, if that minimum is no hop away, by a way no higher than its lowest hop. Values are for the settled form unless they say otherwise. H was searched throughout one sphere, of radius 3.5 Å about an O, so its forms lie at different places. At +1 it's a hydroxyl. At −1 it was searched as H⁻ on metal, and separately as a hydroxyl beside two electrons that metals trap within 4.2 Å of the H, and a level takes the lower of those in each method unless it says otherwise. That second search mostly began by drawing two metals together as the O between them made way, or by making room for a lone pair on any Sn, Sb or Ge. It had no learned potential, hops or settling, so how fast its form arises is unknown, and charge 0 wasn't started from it. A hop moves an O or H by over 1.5 Å to another site, or changes what an H is bonded to. It keeps any trapped electrons at every minimum and saddle on its way, and in r²SCAN has a barrier back of at least 0.15 eV. Its barrier is r²SCAN's highest saddle over the start, with no zero-point energy or correction for images. Where it has several, those within 0.1 eV of that one were tested too, and some lower ones, as where its prefactor is large. Its rate adds the waiting time over any of them that lengthens the wait by a quarter or more in some method. An untested one may still be the slowest. A rate is along that one way, and counts no time in any minimum but the start. A hop's end may fall further. A single hop may be undone, so these aren't the activation energies of diffusion. Climbing-image nudged elastic bands (NEBs) ran towards the likeliest neighbouring minima. A saddle was sought at each hump, and any that converged was relaxed down both sides, until saddles, or NEBs with no hump, joined the two ends, or a few rounds had run. The lowest hops found are given, with each sort of end in turn. Rates are from harmonic transition-state theory with quantum modes and no thermal expansion, times Skodje and Truhlar's tunnelling factor for a parabolic barrier. A prefactor is one saddle's rate divided by exp(−barrier/kT), so it includes the zero-point energy, which the barrier leaves out. Every method's rate has r²SCAN's prefactor, in which any other mode within 15 cm⁻¹ of zero counts as 15. The modes are the whole cell's, at the lower cutoff. Structures and charges are r²SCAN's. A metal counts as bonded to O and to H within 2.6 and 2.35 Å for Sn and 2.5 and 2.25 Å for Zn. A bond to O is broken or made if it passes that by 0.15 Å on both sides. Coordinates are in Å from the O, the vacant site, the H or the middle of two H.", "film's_making": "The film is modelled by 6 cubic and periodic cells of 155 atoms, with no surface and no hydrogen of their own. They're fully oxidised (Sn at +4, Zn at +2), so no cation dopes them, and they have no carriers. A learned potential cooled each from a melt, at 30 K/ps from 1,900 to 700 K, at no pressure. Its cations began mixed at random, and cells so small can't show whether they would separate. r²SCAN relaxed the cells to zero pressure, though a cube keeps a shear stress, mostly of 1 to 2 GPa, and aged them: it put a vacancy (neutral, and +2) or a proton at each O, or a hydride beside each metal atom, relaxed, undid that and relaxed again, and kept forms that were over 0.04 eV lower with no O–O or metal–metal bond. A wider search can still find lower ones. A sputtered or ALD film isn't made so, and its structure may differ.", "known_errors": "A random sample of defects was repeated, across some tens of amorphous oxides of In or Sn with various other cations. At the same structures, 55 r²SCAN barriers differed in VASP by 0.04 eV (root mean square; 5% of their mean). Against the RPA at the same structures, 227 barriers differed by 14% of their mean in r²SCAN, 8% in HSE06, 7% in DD-PBE0 and 18% in HISS (root mean squares). On average r²SCAN's were 7% lower, and HISS's 7% higher. The following tests are of the same methods in amorphous In–Ga–Zn oxides, and not in this film. At 34 sites r²SCAN's search was repeated with twice the effort and another seed. Of their 50 lowest barriers, 37 stayed within 0.05 eV. The rest moved by a median of 24%, and three several-fold, mostly as the defect began in another form. At the full cutoff and with opposite finite differences, 12 hops' r²SCAN prefactors moved by 0.08 of a decade (root mean square; 20%), but the harmonic approximation itself wasn't tested. Converged again in cells eight times as large, in r²SCAN at the lower cutoff, 61 barriers moved by 0.10 eV (root mean square; 12% of their mean), and most where the defect rearranges the film widely. Nine more had saddles whose filled level lay over r²SCAN's conduction edge or within 0.3 eV of it, and at least four of those ionised. Even with their electrons kept at the defect, the nine fell by 25% on average (17% in HSE06 at those structures), and two by over 75%. ", "lab_check": "Nothing that this method gives for defects in this film has been checked against measurements. Against six measured amorphous oxides with Sn or Mg, HSE06's gaps were on average 31% too narrow, and HISS's and DD-PBE0's 12 and 15% off (root mean squares). What follows is of the same method in oxides of In, Ga and Zn alone. We found no measurement of single hops in a film, or of H⁻'s, so only H⁺'s long-range diffusion was tested. For H⁺ in crystalline In₂O₃, HSE06's diffusivity at 450 °C was 6 times the measured one, within our bar of 30 times, but its activation energy was 44% (0.21 eV) too high, which misses our bar of 25%. In amorphous InGaZnO₄, HSE06's diffusivity (a geometric mean of eight cells) was off from four measured ones by a factor of 12 (from the logarithms' root mean square), within the bar of 30, being about 12 times too low at 100 °C and 19 times too high at 400. Its activation energy was 54% (0.44 eV) over the slope through those four, which misses the bar of 25%, and the other methods' were 46 to 68% over. The search was widened after the first comparison, in which HSE06 had a factor of 14 and 61%. The four are from one study, by way of a later paper's figure, of films rich in H whose ratio we took to be 1:1:1, and don't lie on one line: deuterium's slope up to 200 °C is 0.89 eV, and H's from 300 °C is 1.29. In crystalline ZnO, where we set no bar as measured slopes disagree, HSE06's diffusivity at 300 °C was about 85 times two measured ones, which traps may lower. Models of films' anneals and transistors' drift that were built on like calculations have missed their tests against measurements.", "cell": {"atoms": "Sn31 Zn31 O93", "side_Å": 12.42, "film's_density_g/cm³": 6.2}, "site": "cell 4, site 140, an O that was chosen at random, apart from its cell's others", "charges": [{"charge": "+1", "start": {"hydrogen_is": "a hydroxyl", "hydrogen": [{"nearest_O_Å": 1.012, "next_O_Å": 1.62, "between_those_O_Å": 2.61, "nearest_O's_metals": "Sn at 1.99 Å (5 O), Sn at 2.20 Å (6 O)", "Bader_charge_e": 0.64}]}, "search": "35 relaxations at neighbouring places, 46 NEBs and 57 saddles, after pooling with another search in this cell", "hops": [{"hop": "the proton moves to another O", "saddles_on_the_way": 2, "at_the_highest": "a rearrangement on the way", "H_moves_Å": [0.54], "film's_change": {"furthest_move": "Zn by 1.23 Å", "move_over_0.5_Å": "2 Zn and 3 O", "bonds_broken": "2 Zn–O", "bonds_made": "5 Zn–O"}, "saddle": {"its_unstable_mode_moves_most": "Zn", "hydrogen": [{"nearest_O_Å": 1.025, "next_O_Å": 1.58, "between_those_O_Å": 2.59, "nearest_O's_metals": "Zn at 2.03 Å (3 O), Zn at 2.12 Å (4 O), Sn at 2.19 Å (6 O)", "Bader_charge_e": 0.63}], "moving_O's_metals": "Sn at 1.95 Å (5 O), Sn at 1.98 Å (6 O)", "atoms_within_3.5_Å_of_the_moving_O_xyz": "O 0.00 0.00 0.00; Sn 1.21 -0.27 1.51; Sn -0.99 -1.32 -1.11; O -1.53 0.43 -2.06; O 0.86 1.83 1.72; O 1.05 -2.28 1.24; O 1.05 -1.93 -1.77; Zn -0.05 1.54 -2.46; Zn -0.94 1.31 2.47; O -2.55 -1.86 0.04; O 1.39 2.52 -1.42; O -1.53 -0.54 2.92; Zn 2.13 -2.75 -0.38", "imaginary_wavenumber_cm⁻¹": 66}, "end": {"hydrogen_is": "a hydroxyl", "hydrogen": [{"nearest_O_Å": 1.011, "next_O_Å": 1.65, "between_those_O_Å": 2.64, "nearest_O's_metals": "Zn at 2.06 Å (4 O), Sn at 2.16 Å (6 O), Zn at 2.24 Å (5 O)", "Bader_charge_e": 0.62}]}, "end_over_the_start_eV": {"r²SCAN": 0.24, "HSE06": 0.32, "DD-PBE0": 0.33, "HISS": 0.47, "HSE06, relaxed": 0.34}, "barrier_eV": {"r²SCAN": 0.4, "HSE06": 0.46, "DD-PBE0": 0.46, "HISS": 0.56, "HSE06, relaxed": 0.47}, "barrier's_range_across_methods": {"eV": 0.16, "percent_of_their_mean": 35}, "zero-point_change_eV": -0.05, "rates": {"100 °C": {"prefactor_THz": 19.0, "log10_of_the_rate_per_second": {"r²SCAN": 7.9, "HSE06": 7.1, "DD-PBE0": 7.0, "HISS": 5.7, "HSE06, relaxed": 7.0}, "range_in_decades": 2.2, "H's_rate_over_D's": 1.0}, "250 °C": {"prefactor_THz": 16.0, "log10_of_the_rate_per_second": {"r²SCAN": 9.4, "HSE06": 8.8, "DD-PBE0": 8.7, "HISS": 7.8, "HSE06, relaxed": 8.7}, "range_in_decades": 1.6, "H's_rate_over_D's": 1.0}, "400 °C": {"prefactor_THz": 15.0, "log10_of_the_rate_per_second": {"r²SCAN": 10.2, "HSE06": 9.8, "DD-PBE0": 9.7, "HISS": 9.0, "HSE06, relaxed": 9.7}, "range_in_decades": 1.2, "H's_rate_over_D's": 1.0}}}, {"hop": "the proton moves to another O", "saddles_on_the_way": 3, "H_moves_Å": [3.92], "film's_change": {"furthest_move": "O by 0.96 Å", "move_over_0.5_Å": "1 O and 1 Zn", "bonds_broken": "1 Zn–O", "bonds_made": "2 Zn–O"}, "saddle": {"its_unstable_mode_moves_most": "H", "hydrogen": [{"nearest_O_Å": 1.24, "next_O_Å": 1.24, "between_those_O_Å": 2.48, "nearest_O's_metals": "Sn at 2.06 Å (6 O), Sn at 2.09 Å (5 O)", "Bader_charge_e": 0.63}], "atoms_within_3.5_Å_of_the_moving_H_xyz": "H 0.00 0.00 0.00; O 0.57 0.81 -0.75; O -0.51 -0.92 0.66; Sn -1.33 -2.12 -0.68; Sn 1.49 -0.31 -2.21; O 2.21 -1.49 -0.59; Zn 2.38 -0.48 1.25; O -0.02 -1.71 -2.17; O -2.39 0.88 1.14; Sn -1.15 -0.22 2.54; O 0.93 -0.39 2.65; O -2.37 -0.57 -1.46; Sn 1.55 2.52 -0.08; O 2.69 1.41 1.07", "imaginary_wavenumber_cm⁻¹": 999}, "end": {"hydrogen_is": "a hydroxyl", "hydrogen": [{"nearest_O_Å": 0.987, "next_O_Å": 1.98, "between_those_O_Å": 2.94, "nearest_O's_metals": "Sn at 2.11 Å (6 O), Sn at 2.14 Å (5 O)", "Bader_charge_e": 0.62}]}, "end_over_the_start_eV": {"r²SCAN": 0.34, "HSE06": 0.47, "DD-PBE0": 0.48, "HISS": 0.59, "HSE06, relaxed": 0.46}, "barrier_eV": {"r²SCAN": 0.56, "HSE06": 0.7, "DD-PBE0": 0.72, "HISS": 0.9, "HSE06, relaxed": 0.7}, "barrier's_range_across_methods": {"eV": 0.34, "percent_of_their_mean": 48}, "zero-point_change_eV": -0.16, "other_saddles_that_slow_it": [{"over_r²SCAN's_highest_eV": {"r²SCAN": -0.07, "HSE06": -0.11, "DD-PBE0": -0.12, "HISS": -0.2}, "imaginary_wavenumber_cm⁻¹": 179, "zero-point_change_eV": -0.03, "prefactor_THz": {"100 °C": 19.0, "250 °C": 21.0, "400 °C": 22.0}}, {"over_r²SCAN's_highest_eV": {"r²SCAN": -0.08, "HSE06": -0.15, "DD-PBE0": -0.17, "HISS": -0.31}, "imaginary_wavenumber_cm⁻¹": 40, "zero-point_change_eV": -0.02, "prefactor_THz": {"100 °C": 22.0, "250 °C": 26.0, "400 °C": 29.0}}], "rates": {"100 °C": {"prefactor_THz": 860.0, "log10_of_the_rate_per_second": {"r²SCAN": 6.5, "HSE06": 5.0, "DD-PBE0": 4.9, "HISS": 2.8, "HSE06, relaxed": 5.1}, "range_in_decades": 3.7, "H's_rate_over_D's": 1.1}, "250 °C": {"prefactor_THz": 310.0, "log10_of_the_rate_per_second": {"r²SCAN": 8.3, "HSE06": 7.3, "DD-PBE0": 7.2, "HISS": 5.8, "HSE06, relaxed": 7.3}, "range_in_decades": 2.6, "H's_rate_over_D's": 1.1}, "400 °C": {"prefactor_THz": 190.0, "log10_of_the_rate_per_second": {"r²SCAN": 9.4, "HSE06": 8.6, "DD-PBE0": 8.5, "HISS": 7.4, "HSE06, relaxed": 8.6}, "range_in_decades": 2.0, "H's_rate_over_D's": 1.1}}, "notes": ["Its rates, and H's over D's (in r²SCAN), count the other saddles given too, while the barrier and the prefactor beside them are those of r²SCAN's highest alone. A height over it is from single points at both saddles, as the search left them, with spin tested only at a narrow gap. Relaxed HSE06 takes HSE06's."]}, {"hop": "the proton moves to another O", "saddles_on_the_way": 2, "at_the_highest": "H turns on its O", "H_moves_Å": [4.34], "film's_change": {"furthest_move": "Zn by 0.85 Å", "move_over_0.5_Å": "1 Zn and 2 O", "bonds_broken": "2 Zn–O", "bonds_made": "2 Zn–O"}, "saddle": {"its_unstable_mode_moves_most": "H", "hydrogen": [{"nearest_O_Å": 0.975, "next_O_Å": 2.04, "between_those_O_Å": 2.49, "nearest_O's_metals": "Sn at 2.18 Å (6 O), Sn at 2.18 Å (6 O)", "Bader_charge_e": 0.56}], "atoms_within_3.5_Å_of_the_moving_H_xyz": "H 0.00 0.00 0.00; O 0.01 0.04 0.97; O -1.45 -1.33 -0.50; Zn 2.01 -0.29 -0.68; Sn -2.17 -0.07 0.93; O 1.92 1.59 -0.63; Sn 0.33 -1.98 1.73; O -0.05 1.07 -2.62; O 2.41 -1.37 1.05; O 1.42 -1.35 -2.24; O -1.54 -1.55 2.38; Sn 0.81 2.70 -1.85; O -3.18 0.99 -0.55; O 0.81 -3.34 0.10; O -2.21 1.52 2.19; O -0.47 3.43 -0.43", "imaginary_wavenumber_cm⁻¹": 185}, "end": {"hydrogen_is": "a hydroxyl", "hydrogen": [{"nearest_O_Å": 0.981, "next_O_Å": 1.78, "between_those_O_Å": 2.73, "nearest_O's_metals": "Sn at 2.10 Å (6 O), Sn at 2.17 Å (6 O)", "Bader_charge_e": 0.62}]}, "end_over_the_start_eV": {"r²SCAN": 0.55, "HSE06": 0.71, "DD-PBE0": 0.73, "HISS": 0.9}, "barrier_eV": {"r²SCAN": 0.85, "HSE06": 1.01, "DD-PBE0": 1.02, "HISS": 1.17, "HSE06, relaxed": 1.03}, "barrier's_range_across_methods": {"eV": 0.32, "percent_of_their_mean": 31}, "zero-point_change_eV": -0.04, "rates": {"100 °C": {"prefactor_THz": 24.0, "log10_of_the_rate_per_second": {"r²SCAN": 1.9, "HSE06": -0.3, "DD-PBE0": -0.4, "HISS": -2.4, "HSE06, relaxed": -0.5}, "range_in_decades": 4.3, "H's_rate_over_D's": 1.0}, "250 °C": {"prefactor_THz": 25.0, "log10_of_the_rate_per_second": {"r²SCAN": 5.2, "HSE06": 3.7, "DD-PBE0": 3.6, "HISS": 2.1, "HSE06, relaxed": 3.5}, "range_in_decades": 3.0, "H's_rate_over_D's": 1.0}, "400 °C": {"prefactor_THz": 27.0, "log10_of_the_rate_per_second": {"r²SCAN": 7.0, "HSE06": 5.9, "DD-PBE0": 5.8, "HISS": 4.7, "HSE06, relaxed": 5.8}, "range_in_decades": 2.4, "H's_rate_over_D's": 1.0}}, "notes": ["At the end, relaxing in HSE06 led to another structure, with a move of 1.3 Å, so that has no value."]}, {"hop": "the proton moves to another O", "saddles_on_the_way": 1, "H_moves_Å": [1.25], "film's_change": {"furthest_move": "O by 0.70 Å", "move_over_0.5_Å": "1 O"}, "saddle": {"its_unstable_mode_moves_most": "H", "hydrogen": [{"nearest_O_Å": 1.197, "next_O_Å": 1.28, "between_those_O_Å": 2.34, "nearest_O's_metals": "Sn at 2.05 Å (6 O), Sn at 2.09 Å (6 O), Sn at 2.27 Å (6 O)", "Bader_charge_e": 0.62}], "atoms_within_3.5_Å_of_the_moving_H_xyz": "H 0.00 0.00 0.00; O -0.62 0.47 0.91; O 1.07 0.14 -0.68; Sn 1.03 1.75 0.72; O -1.72 -0.22 -1.31; O 0.35 -2.18 0.88; O 1.46 0.22 2.21; Sn -2.62 0.24 0.54; Sn -0.15 -1.09 2.48; Sn 1.05 -0.22 -2.59; O -0.14 2.73 -0.70; Sn -1.68 1.70 -1.98; O -2.21 -1.13 2.11; O -0.12 1.31 -3.15; O 3.04 1.52 0.54; Zn -0.93 -3.33 0.18", "imaginary_wavenumber_cm⁻¹": 1064}, "end": {"hydrogen_is": "a hydroxyl", "hydrogen": [{"nearest_O_Å": 0.986, "next_O_Å": 1.95, "between_those_O_Å": 2.48, "nearest_O's_metals": "Sn at 2.08 Å (6 O), Sn at 2.10 Å (6 O), Sn at 2.41 Å (6 O)", "Bader_charge_e": 0.62}]}, "end_over_the_start_eV": {"r²SCAN": 0.6, "HSE06": 0.63, "DD-PBE0": 0.64, "HISS": 0.71, "HSE06, relaxed": 0.64}, "barrier_eV": {"r²SCAN": 0.86, "HSE06": 0.91, "DD-PBE0": 0.92, "HISS": 0.99, "HSE06, relaxed": 0.89}, "barrier's_range_across_methods": {"eV": 0.13, "percent_of_their_mean": 15}, "zero-point_change_eV": -0.11, "rates": {"100 °C": {"prefactor_THz": 700.0, "log10_of_the_rate_per_second": {"r²SCAN": 3.3, "HSE06": 2.5, "DD-PBE0": 2.4, "HISS": 1.5, "HSE06, relaxed": 2.8}, "range_in_decades": 1.8, "H's_rate_over_D's": 4.1}, "250 °C": {"prefactor_THz": 230.0, "log10_of_the_rate_per_second": {"r²SCAN": 6.1, "HSE06": 5.6, "DD-PBE0": 5.5, "HISS": 4.8, "HSE06, relaxed": 5.7}, "range_in_decades": 1.3, "H's_rate_over_D's": 2.6}, "400 °C": {"prefactor_THz": 130.0, "log10_of_the_rate_per_second": {"r²SCAN": 7.7, "HSE06": 7.3, "DD-PBE0": 7.2, "HISS": 6.7, "HSE06, relaxed": 7.4}, "range_in_decades": 1.0, "H's_rate_over_D's": 2.1}}}], "notes": ["It also shifts to and from a neighbouring place, over less than 0.2 eV and with too low a barrier back to count as a hop."]}, {"charge": "−1", "start": {"hydrogen_is": "H on metal", "hydrogen": [{"nearest_O_Å": 2.253, "its_metals": "Sn at 1.73 Å (4 O), Zn at 2.09 Å (4 O)", "Bader_charge_e": -0.35}]}, "search": "79 relaxations at neighbouring places, 18 NEBs and 19 saddles", "ionising": "It can give electrons to the conduction band, as it becomes a hydroxyl. In r²SCAN the lowest such way found has its top 0.16 eV over the start. That is only an upper bound, and has no rate, since the band lies well over its true edge at this k-point. That way is lower than any hop that was found at this charge, so in r²SCAN it would probably ionise first.", "hops": [{"hop": "H moves among the metals", "saddles_on_the_way": 1, "H_moves_Å": [2.18], "film's_change": {"furthest_move": "O by 1.07 Å", "move_over_0.5_Å": "2 O and 1 Zn", "bonds_broken": "2 Zn–O", "bonds_made": "1 Sn–O"}, "saddle": {"its_unstable_mode_moves_most": "O", "hydrogen": [{"nearest_O_Å": 2.463, "its_metals": "Zn at 1.63 Å (4 O), Zn at 1.64 Å (3 O)", "Bader_charge_e": -0.41}], "moving_O's_metals": "Sn at 1.98 Å (5 O), Zn at 2.02 Å (3 O), Zn at 2.35 Å (5 O), Sn at 2.57 Å (6 O)", "atoms_within_3.5_Å_of_the_moving_O_xyz": "O 0.00 0.00 0.00; Sn 0.50 0.18 1.90; Zn 1.24 -1.17 -1.09; Zn 0.30 2.30 -0.39; H 0.86 -2.31 0.02; Sn -2.16 -1.26 0.61; O -2.54 0.60 -0.16; O -1.27 -0.84 2.37; O 1.25 2.04 1.52; O 1.44 0.17 -2.46; Zn -2.00 0.55 -2.09; O -0.78 2.12 -1.93; O 1.77 -1.37 2.12; O -1.67 -2.61 -1.15; O -1.46 1.90 2.41", "imaginary_wavenumber_cm⁻¹": 130}, "end": {"hydrogen_is": "H on metal", "hydrogen": [{"nearest_O_Å": 2.409, "its_metals": "Zn at 1.65 Å (4 O), Zn at 1.66 Å (3 O)", "Bader_charge_e": -0.4}]}, "end_over_the_start_eV": {"r²SCAN": 0.24, "HSE06": 0.41, "DD-PBE0": 0.42, "HISS": 0.61, "HSE06, relaxed": 0.39}, "barrier_eV": {"r²SCAN": 0.46, "HSE06": 0.67, "DD-PBE0": 0.69, "HISS": 0.89, "HSE06, relaxed": 0.66}, "barrier's_range_across_methods": {"eV": 0.43, "percent_of_their_mean": 63}, "zero-point_change_eV": -0.04, "rates": {"100 °C": {"prefactor_THz": 35.0, "log10_of_the_rate_per_second": {"r²SCAN": 7.3, "HSE06": 4.6, "DD-PBE0": 4.3, "HISS": 1.5, "HSE06, relaxed": 4.6}, "range_in_decades": 5.8, "H's_rate_over_D's": 0.9}, "250 °C": {"prefactor_THz": 33.0, "log10_of_the_rate_per_second": {"r²SCAN": 9.0, "HSE06": 7.1, "DD-PBE0": 6.9, "HISS": 4.9, "HSE06, relaxed": 7.1}, "range_in_decades": 4.1, "H's_rate_over_D's": 0.9}, "400 °C": {"prefactor_THz": 32.0, "log10_of_the_rate_per_second": {"r²SCAN": 10.0, "HSE06": 8.5, "DD-PBE0": 8.4, "HISS": 6.8, "HSE06, relaxed": 8.5}, "range_in_decades": 3.2, "H's_rate_over_D's": 0.9}}}, {"hop": "from H on metal to a hydroxyl", "saddles_on_the_way": 3, "H_moves_Å": [1.98], "film's_change": {"furthest_move": "O by 1.44 Å", "move_over_0.5_Å": "3 O and 2 Zn", "bonds_broken": "1 Sn–O and 2 Zn–O", "bonds_made": "2 Sn–O and 1 Zn–O"}, "saddle": {"its_unstable_mode_moves_most": "H", "hydrogen": [{"nearest_O_Å": 2.208, "its_metals": "Zn at 1.58 Å (4 O)", "Bader_charge_e": -0.38}], "atoms_within_3.5_Å_of_the_moving_H_xyz": "H 0.00 0.00 0.00; Zn -0.41 1.50 -0.28; O -0.19 -2.17 0.33; O 1.32 0.00 1.87; O 0.41 0.17 -2.35; Sn -0.75 -0.19 2.32; Zn 2.47 -0.41 0.31; Sn 0.18 -1.92 -1.68; O -2.57 0.37 -0.12; O -1.18 1.69 1.63; O 2.22 -1.31 -1.61; O 2.71 1.24 -0.71; O 0.65 3.15 -0.14; O -1.89 -2.03 -1.76; Zn 1.17 -2.68 1.62; O -1.14 2.58 -2.00", "imaginary_wavenumber_cm⁻¹": 176}, "end": {"hydrogen_is": "a hydroxyl", "hydrogen": [{"nearest_O_Å": 0.992, "next_O_Å": 2.48, "between_those_O_Å": 3.14, "nearest_O's_metals": "Zn at 2.03 Å (4 O), Zn at 2.07 Å (4 O), Sn at 2.09 Å (6 O)", "Bader_charge_e": 0.51}], "trapped_electrons": {"of_the_highest_filled_level": "Sn with 5 O has 19% (and gains 0.81 e)"}}, "end_over_the_start_eV": {"r²SCAN": -0.39, "HSE06": -0.36, "DD-PBE0": -0.32, "HISS": -0.1, "HSE06, relaxed": -0.39}, "barrier_eV": {"r²SCAN": 0.83, "HSE06": 0.93, "DD-PBE0": 0.93, "HISS": 0.98, "HSE06, relaxed": 0.92}, "barrier's_range_across_methods": {"eV": 0.16, "percent_of_their_mean": 17}, "zero-point_change_eV": -0.03, "rates": {"100 °C": {"prefactor_THz": 120.0, "log10_of_the_rate_per_second": {"HSE06": 1.6, "DD-PBE0": 1.5, "HISS": 0.8, "HSE06, relaxed": 1.7}, "range_in_decades": 0.9, "H's_rate_over_D's": 1.2}, "250 °C": {"prefactor_THz": 110.0, "log10_of_the_rate_per_second": {"HSE06": 5.1, "DD-PBE0": 5.1, "HISS": 4.6, "HSE06, relaxed": 5.2}, "range_in_decades": 0.6, "H's_rate_over_D's": 1.1}, "400 °C": {"prefactor_THz": 110.0, "log10_of_the_rate_per_second": {"HSE06": 7.1, "DD-PBE0": 7.1, "HISS": 6.7, "HSE06, relaxed": 7.1}, "range_in_decades": 0.5, "H's_rate_over_D's": 1.1}}, "notes": ["At the saddle, in r²SCAN, the highest filled level lies over the conduction edge or within 0.3 eV of it, so in a larger cell the band may take its electrons.", "At the end, in r²SCAN and HSE06, the highest filled level lies over the conduction edge or within 0.3 eV of it, so in a larger cell the band may take its electrons."]}], "notes": ["It also shifts to and from a neighbouring place, over less than 0.2 eV and with too low a barrier back to count as a hop."]}], "note_on_the_runs": "A run of rough relaxations has up to four, with the time of all and the steps of the longest.", "run_times": ["rough r²SCAN relaxations of a search, in our DFT code, 32 runs (156 atoms): 85 to 2,214 s each on 4 vCPUs (AMD EPYC, Intel Xeon).", "rough r²SCAN bands, with their saddles and descents, in our DFT code, 64 runs (156 atoms): 110 to 6,468 s each on 4 vCPUs (AMD EPYC, Intel Xeon).", "r²SCAN saddle search and single point, in our DFT code, 7 runs (156 atoms): 204 to 697 s each on 8 vCPUs (AMD EPYC, Intel Xeon).", "a rough r²SCAN saddle and its descents, in our DFT code (156 atoms): 331 s on 4 vCPUs (Intel Xeon).", "single points in HSE06, DD-PBE0, HISS, with the search for lower states, in our DFT code, 12 runs (156 atoms): 36 to 60 s each on one H100.", "HSE06 saddle search and single point, in our DFT code, 6 runs (156 atoms): 27 to 37 s each on one H100.", "r²SCAN relaxation and single point, in our DFT code, 6 runs (156 atoms): 256 to 565 s each on 8 vCPUs (Intel Xeon).", "HSE06 relaxation and single point, in our DFT code, 6 runs (156 atoms): 21 to 25 s each on one H100.", "the whole cell's rough r²SCAN force constants, by finite differences, in our DFT code, 10 runs (156 atoms): 145 to 194 s each on one H100.", "single points in r²SCAN, HSE06, DD-PBE0, HISS, with the search for lower states, in our DFT code, 3 runs (156 atoms): 37 to 91 s each on one H100."]}